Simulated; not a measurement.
{"formula": "NiGeSe", "space_group": "P2_1/c", "property": "plasma frequency and Fermi velocity", "method": {"name": "r²SCAN", "program": "The DFT code and BoltzTraP2 26.3.1", "known_error": "In our tests on 28 metals, its plasma frequencies missed the measured ones by 13% in the median and were mostly too high, most of all in the magnets Fe and FeSn, at 1.7 and 2.6 times the measured."}, "notes": ["BoltzTraP2 interpolated the bands from 2158 irreducible k-points. The sums over the Fermi surface are at 300 K, without spin–orbit coupling. The plasma frequency is Drude's, unscreened. All electrons are taken to have one mean free path λ, which isn't calculated. Correlations that make electrons heavier are left out."], "structure": {"cell": {"a": 6.016, "b": 5.801, "c": 5.95, "beta": 105.34}, "sites": [["Ni", "4e", 0.2496, 0.0049, 0.2413], ["Ge", "4e", 0.365, 0.1301, 0.6363], ["Se", "4e", 0.154, 0.6299, 0.3441]], "relaxed_in": "r²SCAN", "starting_structure": "a calculated one from the Open Quantum Materials Database"}, "values": {"plasma_frequency_eV": 1.56, "rms_fermi_velocity_1e5_m_per_s": 3.5, "resistivity_times_mean_free_path_1e-16_ohm_m2": 76.3, "lowest_plasma_frequency_eV": 1.47, "highest_plasma_frequency_eV": 1.63, "resistivity_times_mean_free_path_along_best_axis_1e-16_ohm_m2": 73.1, "resistivity_times_mean_free_path_along_worst_axis_1e-16_ohm_m2": 82.9}, "ground_state": {"method": "r²SCAN", "program": "dft", "energy_above_hull_meV_per_atom": 0, "magnetic_order": "none"}, "notes_on_the_results": {"notes": ["The plasma frequency is 1.63 eV at 6° from the normal to the bc plane, 1.58 along b and 1.47 at 6° from c, with a root mean square of 1.56. On their own k-mesh, these sums have 0.13 states per eV and atom at the Fermi level.", "The resistivity times λ is 73.1 × 10⁻¹⁶ Ω m² along a, 73.6 along b and 82.9 normal to the ab plane, with a harmonic mean of 76.3."]}, "run_times": {"this_property": ["r²SCAN single point with band energies, 8 runs (12 atoms, 252 k-points): from 14 s (bands at 112 k-points) to 45 s (bands at 1,079 k-points) on 16 vCPUs (AMD EPYC), summing to 3.6 min.", "BoltzTraP2, band interpolation and Boltzmann transport, 4 runs (12 atoms, 4 bands): from 2 s (112 irreducible k-points) to 23 s (2,158 irreducible k-points) on 4 vCPUs (AMD EPYC), summing to 30 s.", "Together these used 60 vCPU-minutes."]}}